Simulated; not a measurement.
{"material": "amorphous Ge₄₇Se₃₀Te₂₃", "nominal_atomic_percent": {"Ge": 47.0, "Se": 30.0, "Te": 23.0}, "how_its_cells_were_made": "A learned potential (a NEP) cooled 6 melts of about 100 atoms (starting temperature 1200 K) at 0.7 K/ps, under 0.3 GPa, and another, PET-MAD, annealed them. VASP, in r²SCAN+rVV10 without spin, then relaxed each glass's atoms and volume at 0 K. The melts were cooled under a load, which was chosen to bring six trial glasses near their measured densities. So fast a quench leaves more disorder than a real glass has, and the composition may really crystallise or unmix.", "cells": 6, "density": {"method": "The volume that VASP's r²SCAN+rVV10 gave after the learned potential's quench.", "known_error": "It was about 4% under the measured density in 32 chalcogenide glasses and films.", "g_per_cm3": 5.11}, "thermal_conductivity": {"method": "Calculated by the harmonic theory of Allen and Feldman, in r²SCAN+rVV10 without spin, by our plane-wave PAW DFT code. That relaxed each cell's atoms again at its volume, to 0.003 eV/Å, and found its force constants by perturbation theory, at 300 eV and Γ. They were interpolated to 4×4×4 wavevectors, with the long-ranged forces of the Born charges. Those forces are left out in cells 4 and 5, where the filled and empty levels at that k-point, which may be a defect's, lie within 0.5 eV, and the levels there are smeared by 0.05 eV. A mode's diffusivity sums its couplings to the others by the heat flux, and we gave that sum's delta function a Gaussian's standard deviation of 0.36 to 0.38 meV, which is four spacings of the lower half of the modes. The modes have Bose–Einstein statistics, and the structure is frozen at every temperature. Anharmonicity, the long free paths of sound waves, any electrons' heat and a film's interfaces are left out.", "known_error": "It usually reads low, and it failed its check on changes. For about 35 chalcogenide glasses and films at room temperature, it gave a median of about 0.75 of the measured value, and 0.6 to 1.15 for eight in ten. Most bulk selenides read about 0.7, as did Ge₂Sb₂Te₅, the best-measured film, while one laboratory's films and two Te-rich glasses mostly read high. It followed the changes among bulk Ge–Ga–Se glasses, but among like tellurides it did worse than assuming none. Other temperatures are unchecked, and many such glasses soften or crystallise below 600 K.", "numerical_tests": "In tests on about ten chalcogenide cells, another k-point moved the value at 300 K by up to 4%, and the recommended 500 eV by about 1% at most. Leaving out the Born charges' forces lowered it by 2 to 6%. VASP's force constants, with our own sum, gave 7% more in one cell. Twice the atoms moved GeSe₂'s by −1 ± 3%.", "at_300_k_w_per_m_k": 0.18, "its_standard_error_over_the_cells": 0.004, "by_cell_at_300_k_w_per_m_k": {"1": 0.175, "2": 0.176, "3": 0.184, "4": 0.197, "5": 0.181, "6": 0.166}, "thermal_diffusivity_at_300_k_mm2_per_s": 0.128, "by_temperature_w_per_m_k": {"100 K": 0.163, "150 K": 0.173, "200 K": 0.177, "250 K": 0.179, "300 K": 0.18, "400 K": 0.181, "500 K": 0.182, "600 K": 0.182}}, "minimum_thermal_conductivity": {"method": "Cahill and Pohl's formula, for comparison, with the speeds of sound from Voigt's averages of VASP's r²SCAN+rVV10 elastic constants. For those a learned potential proposed how the ions follow a strain.", "known_error": "It reads high. For about 35 chalcogenides, the value at 300 K was a median 1.3 times the measured one, and 1.1 to 2.1 for eight in ten. Such cells' Young's moduli average about 14% under the measured ones, so the speeds are probably a little low.", "longitudinal_and_transverse_speeds_km_per_s": [2.71, 1.52], "at_300_k_w_per_m_k": 0.34, "at_high_temperature_w_per_m_k": 0.34}, "thermodynamics": {"method": "Our harmonic sums over the same r²SCAN+rVV10 modes of our DFT code, at constant volume.", "known_error": "They weren't checked against measurements. They leave out anharmonicity, expansion, the glass transition and the configurational entropy.", "heat_capacity_j_per_g_k": {"100 K": 0.212, "150 K": 0.246, "200 K": 0.262, "250 K": 0.27, "300 K": 0.275, "400 K": 0.28, "500 K": 0.282, "600 K": 0.283}, "vibrational_entropy_at_300_k_j_per_k_and_mole_of_atoms": 42.5, "zero_point_energy_mev_per_atom": 23.9}, "vibrations": {"method": "Our sums over the same harmonic r²SCAN+rVV10 modes and Allen–Feldman diffusivities of our DFT code, with the cells pooled. A participation ratio is 1 where all atoms share a mode's energy equally.", "known_error": "They weren't checked against measurements. In four cells of various glasses, VASP's wavenumbers agreed within about 5 cm⁻¹ (root mean square). So small a cell describes the lowest band poorly, and overstates a localised mode's participation ratio.", "columns": ["per cent of the modes", "their mean diffusivity in mm²/s", "per cent of the conductivity at 300 K", "their mean participation ratio at Γ", "per cent of the infrared intensity at Γ, by the Born charges of cells 1, 2, 3 and 6"], "by_wavenumber_per_cm": {"0 to 20": [1.3, 0.754, 8.0, 0.29, 0.3], "20 to 40": [7.6, 0.342, 21.1, 0.46, 2.1], "40 to 60": [12.0, 0.231, 22.4, 0.46, 3.6], "60 to 80": [13.0, 0.175, 18.4, 0.49, 5.0], "80 to 100": [11.3, 0.129, 11.7, 0.45, 7.5], "100 to 120": [7.4, 0.083, 4.9, 0.33, 7.5], "120 to 140": [6.2, 0.066, 3.2, 0.25, 9.4], "140 to 160": [6.7, 0.057, 3.0, 0.23, 13.7], "160 to 180": [7.8, 0.049, 2.9, 0.22, 11.3], "180 to 200": [6.3, 0.037, 1.8, 0.18, 10.9], "200 to 220": [6.4, 0.03, 1.4, 0.15, 9.3], "220 to 240": [4.7, 0.019, 0.7, 0.1, 6.8], "240 to 260": [3.9, 0.014, 0.4, 0.09, 5.2], "260 to 280": [3.1, 0.009, 0.2, 0.06, 4.4], "280 to 300": [1.9, 0.007, 0.1, 0.05, 2.6], "300 to 320": [0.4, 0.003, 0.0, 0.04, 0.5]}}, "dielectric_response": {"method": "Perturbation theory in r²SCAN+rVV10 by our DFT code, on one shifted k-point, with the ions' part from the harmonic modes at Γ. One soft mode can dominate that part in a cell, so these are medians over cells 1, 2, 3 and 6.", "known_error": "These weren't checked against measurements, and defect levels in a quenched cell's gap can inflate them. In 99 chalcogenide cells the electronic constant was a median 6% above that of a method in VASP, and the static one 9%. In cells 1, 2, 3 and 6, the program warned that the k-points may be too few for this response.", "electronic_dielectric_constant": 14.1, "static_dielectric_constant": 27.0, "mean_born_charges_e": {"Ge": 2.16, "Se": -2.08, "Te": -1.72}}, "run_times": ["r²SCAN+rVV10 relaxation, perturbation theory with a field and Allen–Feldman sums in our DFT code, 4 runs (100 atoms): 983 to 1,055 s each on 16 vCPUs (AMD EPYC, Intel Xeon).", "r²SCAN+rVV10 relaxation, perturbation theory and Allen–Feldman sums in our DFT code, 2 runs (100 atoms): 853 to 889 s each on 16 vCPUs (AMD EPYC)."]}